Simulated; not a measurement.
{"material": "amorphous As₃₇Se₄₆Te₁₇", "nominal_atomic_percent": {"As": 37.0, "Se": 46.0, "Te": 17.0}, "how_its_cells_were_made": "A learned potential (a NEP) cooled 6 melts of about 100 atoms (starting temperature 1200 K) at 0.7 K/ps, under 0.3 GPa, and another, PET-MAD, annealed them. VASP, in r²SCAN+rVV10 without spin, then relaxed each glass's atoms and volume at 0 K. The melts were cooled under a load, which was chosen to bring six trial glasses near their measured densities. So fast a quench leaves more disorder than a real glass has, and the composition may really crystallise or unmix.", "cell": "Number 2 of 6. One cell's values scatter about the glass's.", "atoms_in_the_cell": {"As": 38, "Se": 47, "Te": 17}, "structure": {"method": "A learned potential's quench, last relaxed in r²SCAN+rVV10 by our DFT code.", "cubic_cell_side_angstrom": 14.477, "positions_angstrom": {"As": [[12.87, 3.89, 7.05], [14.47, 6.76, 6.6], [7.01, 12.28, 1.51], [13.91, 9.81, 4.82], [3.52, 10.11, 0.61], [2.05, 12.48, 4.84], [3.4, 3.15, 2.57], [3.23, 11.51, 11.74], [10.81, 11.7, 4.39], [0.2, 8.76, 0.67], [10.28, 8.46, 5.31], [5.51, 10.95, 4.89], [11.3, 6.46, 13.02], [11.13, 1.38, 4.04], [8.28, 1.35, 5.95], [5.83, 5.79, 12.43], [6.7, 4.26, 1.41], [0.27, 2.79, 0.08], [10.11, 7.23, 9.37], [6.05, 13.86, 8.14], [1.15, 2.75, 5.32], [4.22, 11.02, 7.06], [6.84, 8.23, 6.01], [7.26, 8.83, 1.5], [8.3, 14.27, 9.06], [2.47, 2.8, 11.48], [0.79, 11.42, 12.2], [14.34, 13.49, 9.49], [12.27, 11.75, 0.6], [8.74, 9.57, 11.8], [4.09, 6.96, 1.11], [11.66, 3.98, 10.5], [13.77, 5.05, 0.95], [13.48, 0.62, 3.61], [4.46, 5.92, 10.3], [8.06, 12.8, 12.4], [11.8, 11.71, 11.23], [1.78, 7.87, 9.74]], "Se": [[4.79, 8.58, 4.82], [8.66, 10.66, 0.75], [8.21, 13.5, 3.19], [5.64, 5.98, 2.73], [1.76, 10.2, 5.52], [3.84, 12.2, 13.99], [11.88, 13.42, 9.55], [3.16, 13.18, 6.87], [3.08, 1.57, 4.35], [13.24, 8.8, 6.94], [3.58, 0.71, 12.19], [13.72, 6.3, 13.35], [8.13, 2.06, 8.24], [2.17, 5.84, 11.07], [10.74, 8.09, 0.24], [2.19, 7.25, 7.44], [7.91, 7.98, 10.19], [13.55, 5.67, 8.53], [14.41, 0.85, 6.06], [13.07, 11.98, 5.39], [2.14, 8.75, 13.6], [3.44, 13.56, 10.51], [0.15, 2.71, 12.14], [11.24, 9.47, 3.35], [4.11, 5.14, 14.02], [6.65, 10.82, 12.04], [2.5, 2.01, 0.57], [12.91, 9.78, 13.79], [5.46, 8.6, 14.15], [9.55, 10.68, 6.15], [9.57, 4.92, 9.79], [0.07, 13.68, 11.9], [6.48, 14.24, 5.79], [7.06, 0.09, 11.11], [0.89, 10.69, 1.95], [5.55, 2.2, 2.06], [8.34, 3.64, 3.09], [6.14, 11.49, 8.44], [11.04, 12.85, 13.32], [11.68, 7.87, 11.08], [4.06, 12.16, 3.46], [9.72, 11.07, 10.15], [8.28, 7.57, 4.21], [7.14, 13.97, 14.28], [8.52, 7.02, 0.58], [12.2, 2.37, 8.77], [14.24, 2.9, 3.33]], "Te": [[11.61, 5.9, 4.03], [0.45, 10.92, 9.58], [10.48, 4.78, 6.26], [5.0, 4.1, 6.06], [8.78, 3.29, 13.39], [6.56, 6.01, 7.38], [1.19, 6.02, 2.29], [10.61, 4.18, 2.05], [4.29, 8.56, 10.11], [1.86, 2.26, 8.99], [4.54, 2.46, 8.21], [12.92, 1.01, 0.67], [0.2, 12.93, 0.7], [6.4, 3.28, 11.92], [10.51, 14.33, 6.09], [10.1, 0.22, 1.86], [10.56, 1.96, 11.84]]}}, "density": {"method": "The volume that VASP's r²SCAN+rVV10 gave after the learned potential's quench.", "known_error": "It was about 4% under the measured density in 32 chalcogenide glasses and films.", "g_per_cm3": 4.78}, "thermal_conductivity": {"method": "Calculated by the harmonic theory of Allen and Feldman, in r²SCAN+rVV10 without spin, by our plane-wave PAW DFT code. That relaxed the cell's atoms again at its volume, to 0.003 eV/Å, and found its force constants by perturbation theory, at 300 eV and Γ. They were interpolated to 4×4×4 wavevectors, with the long-ranged forces of the Born charges. A mode's diffusivity sums its couplings to the others by the heat flux, and we gave that sum's delta function a Gaussian's standard deviation of 0.35 meV, which is four spacings of the lower half of the modes. The modes have Bose–Einstein statistics, and the structure is frozen at every temperature. Anharmonicity, the long free paths of sound waves, any electrons' heat and a film's interfaces are left out.", "known_error": "It usually reads low, and it failed its check on changes. For about 35 chalcogenide glasses and films at room temperature, it gave a median of about 0.75 of the measured value, and 0.6 to 1.15 for eight in ten. Most bulk selenides read about 0.7, as did Ge₂Sb₂Te₅, the best-measured film, while one laboratory's films and two Te-rich glasses mostly read high. It followed the changes among bulk Ge–Ga–Se glasses, but among like tellurides it did worse than assuming none. Other temperatures are unchecked, and many such glasses soften or crystallise below 600 K.", "at_300_k_w_per_m_k": 0.142, "along_x_y_and_z_at_300_k_w_per_m_k": [0.159, 0.144, 0.121], "by_temperature_w_per_m_k": {"100 K": 0.128, "150 K": 0.136, "200 K": 0.139, "250 K": 0.141, "300 K": 0.142, "400 K": 0.143, "500 K": 0.143, "600 K": 0.143}}, "dielectric_response": {"method": "Perturbation theory in r²SCAN+rVV10 by our DFT code, on one shifted k-point, with the ions' part from the harmonic modes at Γ. One soft mode can dominate that part in a cell.", "known_error": "These weren't checked against measurements, and defect levels in a quenched cell's gap can inflate them. In 99 chalcogenide cells the electronic constant was a median 6% above that of a method in VASP, and the static one 9%. In this cell, the program warned that the k-points may be too few for this response.", "electronic_dielectric_constant": 10.9, "static_dielectric_constant": 17.8, "mean_born_charges_e": {"As": 1.77, "Se": -1.31, "Te": -0.33}}, "run_times": ["r²SCAN+rVV10 relaxation, perturbation theory with a field and Allen–Feldman sums in our DFT code (102 atoms): 1,323 s on 16 vCPUs (AMD EPYC)."]}